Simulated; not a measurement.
{"material": "amorphous Zr₃₆Hf₂₆Nb₂₃Y₁₅ oxide", "nominal_atomic_percent": {"Hf": 8.55, "Nb": 7.57, "O": 67.11, "Y": 4.93, "Zr": 11.84}, "how_its_cells_were_made": "The learned potential PET-MAD-S 1.6 cooled 6 melts of about 99 atoms (starting temperature 4200 to 4400 K) at 92 to 290 K/ps, with its pressure corrected to DFT's, to 45% of their starting temperature, and then to 300 K in a few ps. VASP, in r²SCAN+rVV10 without spin, then relaxed each glass's atoms and volume at 0 K. Springs kept the hot anions from pairing. So fast a quench leaves more disorder than a real glass has, and the composition may really crystallise or unmix.", "cell": "Number 6 of 6. One cell's values scatter about the glass's.", "atoms_in_the_cell": {"Hf": 8, "Nb": 8, "O": 66, "Y": 4, "Zr": 12}, "structure": {"method": "A learned potential's quench, last relaxed in r²SCAN+rVV10 by our DFT code.", "cubic_cell_side_angstrom": 10.692, "positions_angstrom": {"Hf": [[8.3, 1.24, 7.17], [8.97, 4.11, 5.71], [6.87, 0.58, 3.76], [1.95, 7.13, 0.26], [3.81, 6.16, 3.05], [7.52, 9.25, 10.06], [1.7, 9.33, 3.37], [10.4, 9.47, 8.97]], "Nb": [[8.46, 1.74, 0.24], [9.54, 9.8, 2.04], [0.97, 1.45, 7.36], [5.77, 5.71, 6.02], [6.7, 8.65, 6.87], [0.1, 5.72, 3.3], [5.05, 1.16, 10.47], [2.3, 4.33, 5.33]], "O": [[9.98, 2.34, 6.4], [5.04, 0.87, 4.47], [3.06, 0.86, 10.45], [9.99, 0.09, 7.43], [5.36, 7.33, 2.81], [0.57, 8.25, 4.74], [0.34, 6.96, 1.85], [4.13, 5.52, 4.97], [7.79, 5.92, 2.16], [9.21, 7.97, 9.56], [3.12, 6.11, 9.49], [2.9, 8.06, 2.18], [0.54, 2.86, 8.85], [0.97, 0.44, 9.17], [5.46, 2.66, 9.49], [4.65, 0.2, 1.62], [8.55, 5.41, 9.36], [2.73, 0.25, 3.62], [2.84, 5.59, 1.36], [0.53, 3.98, 4.52], [7.72, 5.61, 6.86], [0.24, 8.17, 7.37], [7.54, 3.01, 6.7], [7.62, 10.19, 8.23], [5.26, 4.58, 7.32], [8.36, 2.11, 9.11], [3.27, 3.16, 4.32], [3.64, 8.39, 10.48], [8.14, 0.28, 5.35], [5.67, 5.48, 10.03], [8.55, 0.79, 2.26], [6.17, 2.23, 2.83], [9.37, 5.96, 4.45], [10.33, 5.13, 7.16], [6.88, 0.48, 0.18], [8.62, 8.38, 6.55], [7.73, 3.32, 0.83], [6.9, 7.83, 8.66], [10.62, 10.67, 3.66], [1.16, 0.1, 5.92], [8.64, 3.15, 3.91], [2.98, 8.9, 7.45], [4.37, 2.6, 1.03], [5.15, 7.27, 7.18], [8.95, 8.87, 3.71], [3.08, 8.57, 4.81], [4.93, 10.33, 9.3], [1.32, 8.7, 9.8], [0.62, 9.55, 1.57], [10.26, 2.01, 0.76], [2.83, 0.96, 7.62], [0.54, 5.96, 9.9], [5.65, 10.02, 6.45], [2.25, 5.75, 6.83], [1.89, 3.21, 6.77], [8.43, 8.36, 1.32], [5.06, 4.75, 2.25], [6.03, 8.2, 0.24], [1.89, 2.25, 1.97], [1.92, 5.98, 4.08], [2.54, 3.68, 10.0], [6.77, 4.86, 4.61], [6.48, 9.51, 2.92], [9.28, 10.37, 10.59], [6.61, 7.55, 5.2], [10.3, 4.46, 2.06]], "Y": [[9.26, 6.19, 0.51], [3.59, 10.56, 5.78], [7.0, 4.07, 8.67], [10.56, 2.28, 3.04]], "Zr": [[2.87, 9.99, 9.14], [7.04, 4.04, 2.78], [9.98, 9.67, 5.49], [3.91, 1.78, 2.88], [1.41, 4.73, 8.54], [1.48, 2.09, 10.66], [7.4, 7.56, 3.29], [9.19, 6.63, 7.85], [1.95, 7.68, 6.25], [4.95, 7.18, 9.3], [4.8, 8.92, 1.64], [4.19, 4.44, 0.27]]}}, "density": {"method": "The volume that VASP's r²SCAN+rVV10 gave after the learned potential's quench.", "known_error": "It was 4% from the measured density (root mean square) in 45 oxide glasses and dense films.", "g_per_cm3": 6.35}, "thermal_conductivity": {"method": "Calculated by the harmonic theory of Allen and Feldman, in r²SCAN+rVV10 without spin, by our plane-wave PAW DFT code. That relaxed the cell's atoms again at its volume, to 0.003 eV/Å, and found its force constants by perturbation theory, at 500 eV and Γ. They were interpolated to 4×4×4 wavevectors, with the long-ranged forces of the Born charges. A mode's diffusivity sums its couplings to the others by the heat flux, and we gave that sum's delta function a Gaussian's standard deviation of 1.1 meV, which is four spacings of the lower half of the modes. The modes have Bose–Einstein statistics, and the structure is frozen at every temperature. Anharmonicity, the long free paths of sound waves, any electrons' heat and a film's interfaces are left out.", "known_error": "It usually reads low, and it failed its check on films. For about 55 bulk oxide glasses at room temperature, it gave a median 0.8 of the measured value, and 0.65 to 1.1 for eight in ten. About a quarter of those were measured as diffusivities, which we multiplied by our own heat capacities. For 19 oxide and nitride films the median was 0.8 too, but that range was 0.5 to 1.6, and it predicted the changes between one laboratory's films no better than assuming none. In–Zn and In–Ga–Zn oxides read 0.45 to 0.75, and no oxide of Hf or Zr could be checked. Other temperatures are nearly unchecked, and the cold values can be much lower still, as Si₃N₄'s was at 100 K.", "at_300_k_w_per_m_k": 0.958, "along_x_y_and_z_at_300_k_w_per_m_k": [0.959, 0.929, 0.985], "by_temperature_w_per_m_k": {"100 K": 0.465, "150 K": 0.653, "200 K": 0.79, "250 K": 0.888, "300 K": 0.958, "400 K": 1.05, "500 K": 1.09, "600 K": 1.12}}, "dielectric_response": {"method": "Perturbation theory in r²SCAN+rVV10 by our DFT code, on a shifted 2×2×2 mesh, with the ions' part from the harmonic modes at Γ. One soft mode can dominate that part in a cell.", "known_error": "These weren't themselves checked against measurements. In 356 oxide cells both constants were a median 2% above those of a method in VASP, whose static constant erred by about 25% against measured oxides. That one was 1.6 to 1.8 times too high for five of nine films with much La or Zr, and only 0.4 to 0.6 of the four highest measured constants, those of Nb₂O₅, SrTa₂O₆, LaLuO₃ and a bismuth borate.", "electronic_dielectric_constant": 4.64, "static_dielectric_constant": 22.0, "mean_born_charges_e": {"Hf": 5.07, "Nb": 5.67, "O": -2.5, "Y": 4.06, "Zr": 5.25}}, "notes_on_the_results": {"remarks": ["1 of the 6 melts showed Bragg peaks at first, and ended amorphous only when cooled again, faster."]}, "run_times": ["r²SCAN+rVV10 relaxation, perturbation theory with a field and Allen–Feldman sums in our DFT code (98 atoms): 619 s on 16 vCPUs (AMD EPYC)."]}